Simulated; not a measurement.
{"formula": "Ta3V2B6", "space_group": "Cmmm", "property": "optical response and colour of a metal", "method": {"name": "r²SCAN", "program": "dft", "known_error": "In our tests on 21 metals, its reflectance near 633 nm missed the measured one by 4 percentage points in the median, but by 19 to 28 in copper, TiN and AuAl₂, and in an earlier test by 38 in VN."}, "notes": ["The spectrum is that of independent particles, without local fields or spin–orbit coupling. The free electrons' damping isn't calculated, but taken as 0.1 eV. The transitions between bands are smeared by 0.1 eV, and their lifetimes, which would smooth peaks and dips, are left out.", "A reflectance is a flat surface's at normal incidence, and the colour is that of its mirror reflection in daylight. They and ε are means over polarisations. The film is free-standing and has that mean ε, and the sunlight is AM1.5G. The sphere is far smaller than the wavelength, and a value for a range is a mean over photon energy.", "The lowest plasmon is taken as the first energy at which ε₁ rises through zero with an ε₂ under 2, or under 5 if that zero is sharp. The strongest peak of energy loss can lie far higher. Over 8 eV ε₁ often grazes zero, so the plasmon can be many eV wide, and another zero could have counted. Its energy hasn't been tested against measurement."], "structure": {"cell": {"a": 3.076, "b": 22.086, "c": 3.199}, "sites": [["Ta", "2a", 0, 0, 0], ["Ta", "4j", 0, 0.1919, 0.5], ["V", "4i", 0, 0.3867, 0], ["B", "4i", 0, 0.2734, 0], ["B", "4j", 0, 0.084, 0.5], ["B", "4j", 0, 0.4586, 0.5]], "relaxed_in": "r²SCAN", "starting_structure": "a calculated one from the Open Quantum Materials Database"}, "values": {"unscreened_plasma_energy_of_free_electrons_eV": 4.58, "least_unscreened_plasma_energy_over_polarisations_eV": 4.37, "polarisation_of_plasmon_and_onset": "none, as they are those of the mean ε", "lowest_plasmon_eV": 23.01, "interband_onset_eV": null, "reflectance_percent": {"450 nm": 47, "550 nm": 50, "633 nm": 54, "650 nm": 55}, "permittivity_at_633_nm": {"ε1": 0.09, "ε2": 21}, "interband_ε2": {"0.5 eV": 72, "0.75 eV": 45, "1 eV": 30, "1.25 eV": 28, "1.5 eV": 25, "2 eV": 20, "3 eV": 15, "5 eV": 11}, "colour_CIELAB": {"L*": 76, "a*": 3, "b*": 3, "C*": 5}, "sunlight_absorbed_by_an_opaque_piece_percent": 42, "daylight_through_a_10_nm_film_percent": 25, "width_of_hyperbolic_range_eV": 0.0, "absorption_of_a_small_sphere_in_water_um2_per_um3": {"400 to 700 nm": 14, "700 to 1350 nm": 5.2}, "mean_interband_ε2_from_800_to_2500_nm": 37}, "ground_state": {"method": "r²SCAN", "program": "dft", "energy_above_hull_meV_per_atom": 16, "magnetic_order": "none"}, "notes_on_the_results": {"notes": ["The DFT code found the electrons' ground state again for the spectrum, with its own PAW datasets, at the structure that an earlier build had relaxed. The spectrum's ε₁ includes, at each photon energy, the part from the empty bands above those that are summed, and from the atoms' cores where their datasets allow that.", "The free electrons' plasma energy is 4.58 eV (4.7 along a, 4.7 along b and 4.4 along c). The mean ε₁ first rises through zero at 1.56 eV, but with an ε₂ of 25 that is too damped to count as a plasmon. The lowest zero that is sharp, or has little loss, is the plasmon at 23.01 eV.", "The mean ε₂ of the transitions between bands is already over 1 at 0.3 eV, the lowest energy that is looked at, so no onset is given. A clear window, in which it stays under 1 just above the plasmon, is looked for only where the plasmon lies under 5 eV.", "At 633 nm, by axis, ε is −1.6 + 20i along a, 2.2 + 22i along b and −0.35 + 21i along c. Depending on the polarisation, it reflects 55% along a, 53% along b and 55% along c, a contrast of 2 points.", "The absorption of a small sphere of it in water has no strong, clear peak between 0.5 and 5 eV, but rises to 43 μm² per μm³ by 5 eV. The sphere's plasmon needs ε₁ near −3.5 and a small ε₂.", "From 1.35 eV to 2.27 eV, ε₁ is negative for one polarisation and positive for another, and that is the widest of several such stretches. But to count as hyperbolic it has to be larger in size than ε₂ in both, and no such range is 0.05 eV wide. Within that stretch it comes nearest at 1.54 eV, where ε is −3.3 + 26i along a, −0.28 + 23i along b and 3.1 + 25i along c."]}, "run_times": {"this_property": ["r²SCAN single point with independent-particle optics (11 atoms, 630 k-points, 64 empty bands, k·p interpolation between 315 of the k-points): 38 s on 16 vCPUs (Intel Xeon)."]}}